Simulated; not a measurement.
{"formula": "Na2Ni3O5", "space_group": "P-1", "property": "Bader charges", "method": {"name": "r²SCAN+U (U = 2.4 eV on Ni), with Bader's analysis of the density", "program": "our DFT code", "known_error": "In our tests on over 100 crystals, our DFT code's and VASP's mean charges of an element differed by 0.01 e in the median, and by about 0.3 e at most, in perchlorates, where our DFT code's match a calculation with all the electrons."}, "notes": ["Sites are numbered by element in the order of the structure's list, and are given only where an element's atoms differ by 0.05 e or more.", "A Bader charge is not an oxidation state: in a salt it's usually smaller, and in an alloy it also counts how the atoms share the space.", "Our own script averages the atoms' charges, and gives any maximum of the density on a bond between two like atoms of a non-metal or metalloid to those atoms.", "The remaining notes are on the crystal's structure and ground state.", "In our tests on oxides of divalent Mn or Ni, the gap in r²SCAN with a U was mostly too narrow, by up to 1.8 eV.", "r²SCAN+U can choose the wrong magnetic order, or give one to a crystal that really has none."], "structure": {"cell": {"a": 5.122, "b": 6.047, "c": 6.863, "alpha": 104.85, "beta": 98.79, "gamma": 106.1}, "sites": [["Na", "2i", 0.2074, 0.4042, 0.4087], ["Na", "2i", 0.3991, 0.8006, 0.7955], ["Ni", "1a", 0, 0, 0], ["Ni", "1c", 0, 0.5, 0], ["Ni", "2i", 0.2035, 0.9004, 0.3944], ["Ni", "2i", 0.3988, 0.297, 0.8054], ["O", "2i", 0.0699, 0.4179, 0.7288], ["O", "2i", 0.0765, 0.975, 0.6986], ["O", "2i", 0.2664, 0.8156, 0.0917], ["O", "2i", 0.2761, 0.3658, 0.0812], ["O", "2i", 0.4943, 0.2092, 0.5186]], "relaxed_in": "r²SCAN+U (U = 2.4 eV on Ni)", "starting_structure": "a calculated one from the Materials Project"}, "values": {"mean_charges_e": {"Na": 0.86, "Ni": 1.36, "O": -1.16}, "charges_of_unlike_sites_e": {"Ni1": 1.26, "Ni2": 1.52, "Ni3": 1.41, "Ni4": 1.29, "O1": -1.11, "O2": -1.2, "O3": -1.16, "O4": -1.18, "O5": -1.16}, "mean_basin_volumes_Å3": {"Na": 7.0, "Ni": 8.3, "O": 11.4}}, "ground_state": {"method": "r²SCAN+U", "program": "our DFT code", "energy_above_hull_meV_per_atom": 11, "magnetic_order": "antiferromagnetic"}, "run_times": {"this_property": ["Our DFT code, r²SCAN+U single point with Bader charges (40 atoms, 144 k-points, spin-polarised): 4.9 min on 16 vCPUs (Intel Xeon)."]}}